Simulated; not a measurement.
{"molecule": "MoCpH(CO)", "what": "The cross section and rate for the ionisation of carbonyl(cyclopentadienyl)hydridomolybdenum by electrons, with its polarisability, in the gas", "formula": "C6H6MoO", "ligands": {"Cp": "cyclopentadienyl", "CO": "carbonyl"}, "about": "Each species is calculated as one molecule in vacuum, in its lowest form found. Molecules are chosen to fill series, and some have never been made.", "series": ["The ions of MCpH(CO), in the gas", "The ions of MoCp(CO)X, in the gas", "The ions of MoCpH(CO)ₙ, in the gas"], "method": {"structure": "The lowest form found of the neutral, a singlet, from starts that the learned potential OrbMol-v2 proposed. It was relaxed in ωB97X-D3(BJ), in PySCF.", "cross_section": "The binary-encounter-Bethe (BEB) model of Kim and Rudd (Phys. Rev. A 50, 3954), a formula with no fitted constant, on the binding and kinetic energies of Hartree–Fock orbitals from PySCF 2.15.1. Those are in def2-TZVP. The level with the largest share (98%) of the orbital that ωB97X-D3(BJ)'s ion lacks is moved to ωB97M-V's vertical ionisation energy, as is any that lies above that, and the others keep Hartree–Fock's energies, which are often too deep. The rates depend strongly on those levels, so they're rougher than the peak. It's the total over all the ions that a collision gives, but leaves out excitation followed by autoionisation. Orbitals of like energies are listed together. Atoms beyond Ne have that basis uncontracted, and SBKJC core potentials, after Huo and Kim (Chem. Phys. Lett. 319, 576). Ionisation from those cores is left out.", "on_G₀W₀'s_levels": "The same sum, on ωB97X-D3(BJ)'s orbitals in that basis, with their binding energies from PySCF's G₀W₀ (density-fitted, by analytic continuation), and with no level moved. Each estimates a band of the photoelectron spectrum, without spin–orbit coupling, though beyond about 20 eV a real band often breaks up into satellites. Levels that DFT puts deeper than 40 eV only keep DFT's energies, and are marked so. A level's make-up is Löwdin's, in the free atoms' orbitals.", "dipole_and_polarisability": "ωB97M-V without its VV10 term, in PySCF, with all electrons in x2c-TZVPPall and diffuse functions. The polarisability is the electronic part alone, from the dipole in small static fields."}, "checks_against_measurements": ["On 1 measured peak cross section of a transition metal's compound, BEB on Hartree–Fock's levels is off by 0.30 Å² (2.0%), but that is too few to judge. BEB on G₀W₀'s levels is off by 9.7%.", "The rates, and the cross sections away from the peak, aren't checked.", "On 23 measured first photoelectron bands of transition metals' compounds (mostly closed shells), G₀W₀ is off by a mean of 0.25 eV (2.6%) and at most 0.7 eV, which passes the limit of 5% that was set beforehand. Their deeper levels aren't checked.", "On 16 measured polarisabilities (of hydrides, halides, three metallocenes and OsO4), ωB97M-V is off by a mean of 0.31 Å³ (3.6%), which passes the limit of 6% that was set beforehand, as do its trends. It had no case like this one, so this counts as unchecked."], "vertical_ionisation_energy_eV": {"ωB97M-V": 6.87, "PBE0-D3(BJ)": 6.85, "r²SCAN-D4": 6.84, "B2GP-PLYP-D3(BJ)": 6.99, "CCSD(T)": 6.97}, "Hartree–Fock_orbitals_[binding_eV,kinetic_eV,electrons]": [[7.9, 46.1, 2, "moved to the ionisation energy"], [8.4, 46.6, 2], [9.9, 32.4, 4], [10.9, 26.1, 2], [14.3, 32.8, 2], [14.7, 36.5, 4], [15.5, 34.4, 4], [16.0, 50.5, 4], [16.4, 45.3, 2], [19.7, 26.3, 2], [20.5, 49.9, 4], [20.6, 38.4, 2], [26.6, 41.4, 4], [32.1, 39.2, 2], [39.2, 76.5, 2], [49.7, 49.3, 6], [80.9, 32.6, 2], [306.5, 436.0, 12], [560.4, 794.4, 2]], "BEB_cross_section_Å²": {"8 eV": 0.282, "10 eV": 1.06, "12 eV": 2.47, "15 eV": 4.54, "20 eV": 8.45, "30 eV": 14.2, "50 eV": 18.9, "70 eV": 19.9, "100 eV": 19.4, "200 eV": 15.5, "500 eV": 9.13, "1000 eV": 5.55}, "its_peak": {"eV": 74, "Å²": 19.9}, "BEB_rate_coefficient_for_Maxwellian_electrons_m³_per_s": {"kT = 2 eV": {"value": 1.4e-15, "with_the_methods'_highest_and_lowest_ionisation_energies": [1.3e-15, 1.4e-15]}, "kT = 3 eV": {"value": 7.4e-15, "with_the_methods'_highest_and_lowest_ionisation_energies": [7.2e-15, 7.5e-15]}, "kT = 5 eV": {"value": 3.6e-14, "with_the_methods'_highest_and_lowest_ionisation_energies": [3.5e-14, 3.6e-14]}, "kT = 10 eV": {"value": 1.5e-13, "with_the_methods'_highest_and_lowest_ionisation_energies": [1.5e-13, 1.5e-13]}}, "on_G₀W₀'s_levels": {"G₀W₀_levels_[binding_eV,kinetic_eV,electrons,make-up]": [[6.8, 47.5, 2, "73% Mo 4d"], [7.1, 46.9, 2, "77% Mo 4d"], [9.7, 34.8, 4, "76% C 2p"], [10.2, 27.9, 2, "50% H 1s, 31% Mo 4d"], [12.9, 42.5, 2, "57% C 2p"], [13.5, 37.2, 4, "76% C 2p"], [13.9, 49.4, 2, "56% O 2p, 35% C 2p"], [14.1, 40.2, 8, "55% C 2p, 22% O 2p"], [17.2, 65.3, 2, "44% O 2p, 23% C 2s"], [17.9, 26.7, 2, "54% C 2p, 29% H 1s"], [18.3, 36.6, 4, "48% C 2p, 25% C 2s"], [22.9, 42.2, 4, "54% C 2s, 29% C 2p"], [27.2, 39.8, 2, "61% C 2s, 23% C 2p"], [32.6, 77.6, 2, "58% O 2s"], [44.4, 49.5, 6, "97% Mo 4p", "DFT's"], [71.4, 33.0, 2, "95% Mo 4s", "DFT's"], [280.4, 435.4, 12, "99% C 1s", "DFT's"], [523.5, 793.7, 2, "100% O 1s", "DFT's"]], "BEB_cross_section_Å²": {"8 eV": 0.479, "10 eV": 1.49, "12 eV": 3.11, "15 eV": 5.73, "20 eV": 10.5, "30 eV": 17.0, "50 eV": 21.9, "70 eV": 22.9, "100 eV": 22.1, "200 eV": 17.5, "500 eV": 10.2, "1000 eV": 6.21}, "its_peak": {"eV": 70, "Å²": 22.9}, "BEB_rate_coefficient_for_Maxwellian_electrons_m³_per_s": {"kT = 2 eV": 1.8e-15, "kT = 3 eV": 9.5e-15, "kT = 5 eV": 4.4e-14, "kT = 10 eV": 1.9e-13}, "agreement": "Its first level, at 6.84 eV, is within 1% of ωB97M-V's vertical ionisation energy. Its peak is 15% above that on Hartree–Fock's levels, and its rate at kT = 3 eV is 29% above theirs."}, "in_ωB97M-V": {"dipole_moment_D": 4.08, "mean_polarisability_Å³": 16.2}, "atoms_in_ωB97X-D3(BJ)_Å": "Mo 0.000 0.000 0.000; C 1.656 -0.581 1.347; C 2.197 0.476 0.538; C 2.242 0.052 -0.812; C 1.699 -1.259 -0.870; C 1.344 -1.667 0.459; H 1.588 -0.602 2.433; H 2.525 1.451 0.903; H 2.600 0.637 -1.659; H 1.605 -1.868 -1.767; H 0.976 -2.650 0.751; H -0.670 -1.040 -1.140; C -1.427 -0.820 0.999; O -2.165 -1.439 1.646", "run_times": ["ωB97X-D3(BJ) relaxations of a neutral species, with its vibrations, and its single points in four functionals and with spin–orbit coupling, and its ions at that structure, its Hartree–Fock orbitals and its dipole in small fields, in PySCF (14 atoms): 2,263 s on 8 vCPUs (AMD EPYC).", "ωB97X-D3(BJ) single points of a neutral and its cation, with the neutral's Hartree–Fock orbitals and G0W0 levels, in PySCF (14 atoms): 88 s on 8 vCPUs (Intel Xeon)."]}